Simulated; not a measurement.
{"formula": "Pd2Au4Bi3", "space_group": "C2/m", "property": "electric field gradients and quadrupole couplings", "method": {"name": "r²SCAN", "program": "our DFT code", "known_error": "These runs use's own PAW data, which differ from the ground state's."}, "notes": ["Spin–orbit coupling is left out, which can move the gradients at and beside Au and Bi. In our tests it moved some heavy elements' by next to nothing, and Bi's in Bi₂Se₃ by over half."], "caution": "Some of these results are doubtful; see the notes after them.", "values": {"sites": {"Pd": {"Vzz_1e21_V_per_m2": -1.7, "asymmetry": 0.15, "isotope": "105Pd", "quadrupole_coupling_size_MHz": 27.1, "highest_NQR_line_MHz": 8.1}, "Au1": {"Vzz_1e21_V_per_m2": -9.2, "asymmetry": 0.07, "isotope": "197Au", "quadrupole_coupling_size_MHz": 122, "highest_NQR_line_MHz": 60.9}, "Au2": {"Vzz_1e21_V_per_m2": -6.88, "asymmetry": 0.13, "isotope": "197Au", "quadrupole_coupling_size_MHz": 91.0, "highest_NQR_line_MHz": 45.6}, "Bi1": {"Vzz_1e21_V_per_m2": -23.7, "asymmetry": 0.21, "Vzz_axis": "at 25° to its shortest bond (to Au)", "isotope": "209Bi", "quadrupole_coupling_size_MHz": 242, "highest_NQR_line_MHz": 40.1}, "Bi2": {"Vzz_1e21_V_per_m2": -27.4, "asymmetry": 0.14, "Vzz_axis": "at 14° to its shortest bond (to Pd)", "isotope": "209Bi", "quadrupole_coupling_size_MHz": 280, "highest_NQR_line_MHz": 46.6}}}, "structure": {"cell": {"a": 9.479, "b": 3.745, "c": 11.376, "beta": 113.11}, "sites": [["Pd", "4i", 0.3344, 0, 0.7773], ["Au", "4i", 0.3288, 0, 0.1107], ["Au", "4i", 0.3313, 0, 0.4436], ["Bi", "2a", 0, 0, 0], ["Bi", "4i", 0.0034, 0, 0.6768]], "relaxed_in": "r²SCAN", "starting_structure": "a calculated one from the Alexandria database"}, "ground_state": {"method": "r²SCAN", "program": "our DFT code", "energy_above_hull_meV_per_atom": 134, "magnetic_order": "none"}, "notes_on_the_results": {"notes": ["The gradients are for atoms at rest. Vzz is the tensor's principal value of largest size. A coupling is the size of eQVzz/h, for the isotope's tabulated quadrupole moment Q (Stone, IAEA, INDC(NDS)-0833, 2021, and for Bi arXiv:2503.19488). A site's number counts its element's sites in the structure's order.", "By Löwdin's projections in our DFT code, Bi1's p orbital along the axis of Vzz holds 1.14 electrons, and the two across it 1.04 each on average; Bi2's p orbital along the axis of Vzz holds 1.16 electrons, and the two across it 1.03 each on average. These counts move charge from anions to cations, so they compare only between sites with like neighbours, and to about 0.03 electron. In our tests an imbalance of under 0.2 electron followed the gradient poorly.", "The gradient at Pd is what is left of large parts that cancel. In our repeats of gradients over 0.3 × 10²¹ V/m² that passed our other checks, our DFT code's and VASP's sizes differed by over a quarter at 3 of 36 sites of Pd.", "The gradient at Au1 and Au2 is less sure than the known error says. Those of linear gold(I) were 11 to 38% too small, and those of square-planar gold(III) up to 1.9 mm/s off, most of all where the measured one is near zero.", "At Pd, Au1 and Au2, a coarser mesh of k-points may change the gradient by up to a quarter, or by 0.04 × 10²¹ V/m² where it is small."]}, "run_times": {"this_property": ["Our DFT code, r²SCAN single point with electric field gradients (9 atoms, 2,304 k-points): 2.8 min on 16 vCPUs (Intel Xeon).", "Our DFT code, r²SCAN single point with electric field gradients on a coarser k-mesh as a check (9 atoms, 972 k-points): 3.0 min on 4 vCPUs (Intel Xeon).", "Our DFT code, r²SCAN single point (9 atoms, 540 k-points): 29 s on 16 vCPUs (Intel Xeon).", "Together these used 64 vCPU-minutes."]}}